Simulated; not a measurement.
{"formula": "TbZnSn2", "space_group": "P4/nmm", "property": "electric field gradients and quadrupole couplings", "method": {"name": "r²SCAN", "program": "our DFT code", "known_error": "In our tests on 74 crystals, 83 quadrupole couplings of various elements lay typically 10% from the measured ones, and within 25% four times in five, though small ones can be far off."}, "notes": ["The gradients are for atoms at rest. Vzz is the tensor's principal value of largest size. A coupling is the size of eQVzz/h, for the isotope's tabulated quadrupole moment Q (Stone, IAEA, INDC(NDS)-0833, 2021). A site's number counts its element's sites in the structure's order.", "Spin–orbit coupling is left out, which can move the gradients at and beside Sn. In our tests it moved some heavy elements' by next to nothing, and Bi's in Bi₂Se₃ by over half.", "In our tests on five metals of lanthanides with 4f in the core, each relaxed in both codes, our DFT code's and VASP's gradients at atoms other than the lanthanide and Pt differed by up to a quarter, and small ones and their asymmetries by more.", "Any hyperfine field from the 4f moments of Tb is left out.", "The remaining notes are on the crystal's structure and ground state.", "Tb is calculated as trivalent, with its 4f electrons held in the core, so their moment and levels are left out. Its PAW file is pslibrary's, regenerated with an added f projector that was set by agreement with VASP.", "r²SCAN puts grey tin, the reference for Sn, about 0.1 eV per atom too far below white tin, the metal (against the real difference in Mehl et al., arXiv:2010.07168). So a metal's formation energy can be about 0.1 eV too high for each Sn atom, as our fit to measured intermetallics also finds, with a wide scatter. That changes its energy above the hull only where elemental Sn is a competing phase.", "The ground state's values with spin–orbit coupling are our DFT code's without it, plus the changes that VASP finds in r²SCAN, since our DFT code can't add it with our PAW files that hold 4f electrons in the core."], "caution": "Some of these results are doubtful; see the notes after them.", "structure": {"origin_choice": 2, "cell": {"a": 4.333, "c": 9.889}, "sites": [["Tb", "2c", 0.25, 0.25, 0.2493], ["Zn", "2a", 0.75, 0.25, 0], ["Sn", "2b", 0.75, 0.25, 0.5], ["Sn", "2c", 0.25, 0.25, 0.8223]], "relaxed_in": "r²SCAN", "starting_structure": "a calculated one from the Materials Project"}, "values": {"sites": {"Tb": {"Vzz_1e21_V_per_m2": null}, "Zn": {"Vzz_1e21_V_per_m2": -1.63, "asymmetry": 0.0, "Vzz_axis": "along c", "isotope": "67Zn", "quadrupole_coupling_size_MHz": 4.81, "highest_NQR_line_MHz": 1.44}, "Sn1": {"Vzz_1e21_V_per_m2": -17.8, "asymmetry": 0.0}, "Sn2": {"Vzz_1e21_V_per_m2": 16.5, "asymmetry": 0.0}}}, "ground_state": {"method": "r²SCAN", "program": "our DFT code", "energy_above_hull_meV_per_atom": 27, "magnetic_order_without_4f_moments": "none"}, "notes_on_the_results": {"notes": ["In 10²¹ V/m², Vzz comes out as +1.26 (asymmetry 0.00) at Tb. That isn't given as a value, since the 4f electrons are frozen as a round shell, which leaves out their own gradient.", "At Sn1 and Sn2, a coarser mesh of k-points may change the gradient by up to a quarter, or by 0.04 × 10²¹ V/m² where it is small."]}, "run_times": {"this_property": ["Our DFT code, r²SCAN single point with electric field gradients (8 atoms, 2,250 k-points): 16 s on 16 vCPUs (AMD EPYC).", "Our DFT code, r²SCAN single point with electric field gradients (8 atoms, 1,024 k-points): 23 s on 4 vCPUs (AMD EPYC).", "Together these used 5.8 vCPU-minutes."]}}